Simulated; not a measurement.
{"formula": "YInPo2", "space_group": "R-3m", "property": "band gap", "method": {"name": "HSE06, without phonons or spin–orbit coupling, but for the values that name the coupling", "program": "dft", "known_error": "In our tests on 27 semiconductors to which it gave under 1 eV, HSE06 missed the measured gap by 0.2 eV on average."}, "notes": ["The change that spin–orbit coupling makes to the gap is from HSE06 made self-consistent with it.", "In our tests on 16 gaps under 4 eV, HSE06 with the coupling was 0.2 eV narrower than measured on average, and it can be 1 eV narrower in an ionic crystal.", "Coordinates of k are in the reciprocal axes of the conventional cell.", "The remaining notes are on the crystal's structure and ground state.", "Nearly all the compounds of Po from which the hull is built are copies of like elements' compounds, so a missing competing phase is likelier than usual."], "caution": "Some of these results are doubtful; see the notes after them.", "structure": {"cell": {"a": 4.477, "c": 24.45}, "sites": [["Y", "3a", 0, 0, 0], ["In", "3b", 0, 0, 0.5], ["Po", "6c", 0, 0, 0.2579]], "relaxed_in": "r²SCAN+rVV10", "starting_structure": "a guess, made by putting other elements into another crystal's structure, with its cell estimated from like compounds, by learned potentials and a fit to DFT's volumes"}, "values": {"band_gap_eV": 0.17, "gap_type": "indirect", "valence_top_at": "zone-boundary point k = (0, 0, 1.5)", "conduction_bottom_at": "zone-boundary point k = (0, 0.5, 1)", "least_direct_gap_eV": 0.77, "least_direct_gap_at": "zone-boundary point k = (0, 0, 1.5)", "band_gap_with_spin_orbit_eV": 0.0}, "ground_state": {"method": "r²SCAN+rVV10", "program": "dft", "energy_above_hull_meV_per_atom": 25, "band_gap_eV": 0.0, "band_gap_with_spin_orbit_eV": 0.0, "magnetic_order": "none"}, "notes_on_the_results": {"notes": ["With the coupling, any gap is under 0.05 eV.", "The remaining notes are on the crystal's structure and ground state.", "The ground state's bands, in r²SCAN+rVV10, touch or overlap only slightly, and that functional can close a real gap.", "Spin–orbit coupling takes the ground state's density of states at the Fermi level from 0.02 to 0.13 per eV per atom."]}, "run_times": {"this_property": ["HSE06 single point with band energies, 2 runs (4 atoms, 108 k-points): 33 s (bands at 2 k-points) and 52 s (bands at 3 k-points) on 16 vCPUs (Intel Xeon).", "HSE06+SOC single point with band energies (4 atoms, 108 k-points, bands at 1 k-point): 3.1 min on 16 vCPUs (Intel Xeon).", "Together these used 73 vCPU-minutes."]}}